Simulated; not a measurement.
{"material": "amorphous Zr₅₄Hf₄₆ oxide", "nominal_atomic_percent": {"Hf": 15.33, "O": 66.67, "Zr": 18.0}, "how_its_cells_were_made": "The learned potential PET-MAD-S 1.6 cooled 6 melts of about 100 atoms (starting temperature 4100 to 4500 K) at 91 to 300 K/ps, with its pressure corrected to DFT's, to 45% of their starting temperature, and then to 300 K in a few ps. VASP, in r²SCAN+rVV10 without spin, then relaxed each glass's atoms and volume at 0 K. Springs kept the hot anions from pairing. So fast a quench leaves more disorder than a real glass has, and the composition may really crystallise or unmix.", "cells": 6, "density": {"method": "The volume that VASP's r²SCAN+rVV10 gave after the learned potential's quench.", "known_error": "It was 4% from the measured density (root mean square) in 45 oxide glasses and dense films.", "g_per_cm3": 7.14}, "thermal_conductivity": {"method": "Calculated by the harmonic theory of Allen and Feldman, in r²SCAN+rVV10 without spin, by our plane-wave PAW DFT code. That relaxed each cell's atoms again at its volume, to 0.003 eV/Å, and found its force constants by perturbation theory, at 500 eV and Γ. They were interpolated to 4×4×4 wavevectors, with the long-ranged forces of the Born charges. A mode's diffusivity sums its couplings to the others by the heat flux, and we gave that sum's delta function a Gaussian's standard deviation of 1.1 meV, which is four spacings of the lower half of the modes. The modes have Bose–Einstein statistics, and the structure is frozen at every temperature. Anharmonicity, the long free paths of sound waves, any electrons' heat and a film's interfaces are left out.", "known_error": "It usually reads low, and it failed its check on films. For about 55 bulk oxide glasses at room temperature, it gave a median 0.8 of the measured value, and 0.65 to 1.1 for eight in ten. About a quarter of those were measured as diffusivities, which we multiplied by our own heat capacities. For 19 oxide and nitride films the median was 0.8 too, but that range was 0.5 to 1.6, and it predicted the changes between one laboratory's films no better than assuming none. In–Zn and In–Ga–Zn oxides read 0.45 to 0.75, and no oxide of Hf or Zr could be checked. Other temperatures are nearly unchecked, and the cold values can be much lower still, as Si₃N₄'s was at 100 K.", "numerical_tests": "In tests on three to fourteen oxide cells each, other k-points, a higher cutoff or HSE06 moved the value at 300 K by under 2%. Twice the atoms moved Al₂O₃'s by 2%, and SiO₂'s by −1 ± 8%. VASP's force constants, with our own sum, agreed within 3% in two cells.", "cautions": ["Some of these results are doubtful; see the notes after them."], "at_300_k_w_per_m_k": 0.879, "its_standard_error_over_the_cells": 0.02, "by_cell_at_300_k_w_per_m_k": {"1": 0.822, "2": 0.906, "3": 0.873, "4": 0.887, "5": 0.84, "6": 0.947}, "thermal_diffusivity_at_300_k_mm2_per_s": 0.354, "by_temperature_w_per_m_k": {"100 K": 0.415, "150 K": 0.59, "200 K": 0.72, "250 K": 0.813, "300 K": 0.879, "400 K": 0.961, "500 K": 1.01, "600 K": 1.03}, "notes_on_the_results": {"cautions": ["In cell 3, some interpolated modes away from Γ are imaginary, and are left out."]}}, "minimum_thermal_conductivity": {"method": "Cahill and Pohl's formula, for comparison, with the speeds of sound from Voigt's averages of VASP's r²SCAN+rVV10 elastic constants. For those a learned potential proposed how the ions follow a strain.", "known_error": "For about 75 oxides and nitrides, the value at 300 K was a median 1.0 times the measured one, and 0.7 to 1.6 for eight in ten. Such cells' Young's moduli average about a fifth under the measured ones, so the speeds are probably a tenth low.", "longitudinal_and_transverse_speeds_km_per_s": [5.09, 2.65], "at_300_k_w_per_m_k": 0.95, "at_high_temperature_w_per_m_k": 1.1}, "thermodynamics": {"method": "Our harmonic sums over the same r²SCAN+rVV10 modes of our DFT code, at constant volume.", "known_error": "They weren't checked against measurements. They leave out anharmonicity, expansion, the glass transition and the configurational entropy.", "heat_capacity_j_per_g_k": {"100 K": 0.139, "150 K": 0.214, "200 K": 0.272, "250 K": 0.316, "300 K": 0.347, "400 K": 0.387, "500 K": 0.41, "600 K": 0.423}, "vibrational_entropy_at_300_k_j_per_k_and_mole_of_atoms": 19.5, "zero_point_energy_mev_per_atom": 67.9}, "vibrations": {"method": "Our sums over the same harmonic r²SCAN+rVV10 modes and Allen–Feldman diffusivities of our DFT code, with the cells pooled. A participation ratio is 1 where all atoms share a mode's energy equally.", "known_error": "They weren't checked against measurements. In four cells of various glasses, VASP's wavenumbers agreed within about 5 cm⁻¹ (root mean square). So small a cell describes the lowest band poorly, and overstates a localised mode's participation ratio.", "columns": ["per cent of the modes", "their mean diffusivity in mm²/s", "per cent of the conductivity at 300 K", "their mean participation ratio at Γ", "per cent of the infrared intensity at Γ, by the Born charges of every cell"], "by_wavenumber_per_cm": {"0 to 50": [1.4, 0.98, 5.2, 0.18, 0.1], "50 to 100": [6.8, 0.505, 12.7, 0.23, 0.7], "100 to 150": [9.1, 0.407, 13.4, 0.27, 1.5], "150 to 200": [8.8, 0.377, 11.6, 0.34, 3.2], "200 to 250": [8.5, 0.336, 9.7, 0.39, 6.5], "250 to 300": [8.0, 0.307, 7.9, 0.39, 10.9], "300 to 350": [8.0, 0.31, 7.5, 0.4, 17.2], "350 to 400": [7.4, 0.321, 6.8, 0.37, 14.1], "400 to 450": [7.5, 0.325, 6.5, 0.36, 12.7], "450 to 500": [7.5, 0.308, 5.7, 0.35, 10.7], "500 to 550": [6.7, 0.289, 4.3, 0.32, 8.7], "550 to 600": [5.8, 0.263, 3.1, 0.3, 5.9], "600 to 650": [3.7, 0.258, 1.8, 0.27, 2.7], "650 to 700": [3.4, 0.276, 1.6, 0.3, 1.6], "700 to 750": [3.5, 0.272, 1.4, 0.26, 1.7], "750 to 800": [2.8, 0.181, 0.7, 0.17, 1.2], "800 to 850": [1.1, 0.094, 0.1, 0.07, 0.7], "850 to 900": [0.1, 0.111, 0.0, null, 0.0]}}, "dielectric_response": {"method": "Perturbation theory in r²SCAN+rVV10 by our DFT code, on a shifted 2×2×2 mesh, with the ions' part from the harmonic modes at Γ. One soft mode can dominate that part in a cell, so these are medians over every cell.", "known_error": "These weren't themselves checked against measurements. In 356 oxide cells both constants were a median 2% above those of a method in VASP, whose static constant erred by about 25% against measured oxides. That one was 1.6 to 1.8 times too high for five of nine films with much La or Zr, and only 0.4 to 0.6 of the four highest measured constants, those of Nb₂O₅, SrTa₂O₆, LaLuO₃ and a bismuth borate.", "electronic_dielectric_constant": 4.49, "static_dielectric_constant": 20.0, "mean_born_charges_e": {"Hf": 5.05, "O": -2.53, "Zr": 5.09}}, "notes_on_the_results": {"remarks": ["2 of the 6 melts showed Bragg peaks at first, and ended amorphous only when cooled again, faster."]}, "run_times": ["r²SCAN+rVV10 relaxation, perturbation theory with a field and Allen–Feldman sums in our DFT code, 6 runs (99 to 102 atoms): 505 to 804 s each on 16 vCPUs (AMD EPYC)."]}